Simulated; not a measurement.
{"formula": "RbPb2Br5", "space_group": "I4/mcm", "property": "relaxed structure and ground state", "method": {"name": "PBE", "program": "VASP 6.6.1", "in_general": "The crystal is relaxed with density functional theory in VASP, a plane-wave PAW code, using PBE, a GGA functional, with spin. DFT starts from a learned potential's guess (PET-MAD or PET-OMat) where that lies near the starting structure, and from the starting structure too where the guess goes far. A few collinear magnetic orders are tried wherever a moment survives, and the relaxation keeps the starting symmetry unless such an order lowers it. All this is at 0 K, for perfectly ordered crystals, without zero-point energy, spin–orbit coupling, a Hubbard U or long-range dispersion forces. VASP gives the energies, forces and stresses, and our own optimiser moves the atoms and the cell, with the stress corrected for the finite cutoff.", "caveats": ["Spin–orbit coupling, which is left out, may narrow this gap. In our tests on 186 insulators with lead, pooled over methods from PBE and r²SCAN to hybrids and G₀W₀, it took 0.3 eV off the gap in the median, and up to 1.4."]}, "values": {"volume_Å3_per_atom": 35.18, "density_g_per_cm3": 5.31, "formation_energy_eV_per_atom": -1.151, "band_gap_eV": 3.04, "least_direct_gap_eV": 3.17, "magnetic_order": "none"}, "structure": {"cell": {"a": 8.565, "c": 15.344}, "sites": [["Rb", "4a", 0, 0, 0.25], ["Pb", "8h", 0.1677, 0.6677, 0], ["Br", "4c", 0, 0, 0], ["Br", "16l", 0.155, 0.655, 0.3701]], "relaxed_in": "PBE", "starting_structure": "a measured one from the Crystallography Open Database", "before_relaxation": {"space_group": "I4/mcm", "cell": {"a": 8.41, "c": 14.5}, "sites": [["Rb", "4a", 0, 0, 0.25], ["Pb", "8h", 0.158, 0.658, 0], ["Br", "4c", 0, 0, 0], ["Br", "16l", 0.163, 0.663, 0.365]]}}, "measured": ["Measured at an unlisted temperature: a = 8.410 Å and c = 14.500 Å (Journal of the Chemical Society, page 119, 1937; COD 1010211). Cells that old were often given in kX units, and so may be 0.2% too short. The relaxed volume is 9.8% larger. In the measured cell, the relaxed fractional coordinates put every atom within 0.13 Å of its measured place."], "notes_on_the_results": {"notes": ["Relaxed RbPb₂Br₅: space group I4/mcm, 16 atoms in the primitive cell, 35.18 Å³ per atom, 5.31 g/cm³", "Neighbours: Rb has 10 Br (8 at 3.73 and 2 at 3.84 Å). Pb has 8 Br (2 at 2.93, 2 at 3.19 and 4 at 3.41 Å). Br1 has 4 Pb at 3.19 Å and 2 Rb at 3.84 Å. Br2 has 3 Pb (1 at 2.93 and 2 at 3.41 Å) and 2 Rb at 3.73 Å.", "Formation energy: −1.151 eV per atom, from bcc Rb (space group Im-3m), fcc Pb (space group Fm-3m) and solid Br₂ (space group Cmce).", "Magnetism: no moments survive from a start with parallel spins.", "Band gap (PBE): 3.04 eV, indirect, from a point near k = (0.54, 0.01, 0.07) to the zone-boundary point k = (0, 0, 1). The least direct gap is 3.17 eV, at the zone-boundary point k = (0, 0, 1). Spin–orbit coupling, which is left out, may narrow this gap. In our tests on 186 insulators with lead, pooled over methods from PBE and r²SCAN to hybrids and G₀W₀, it took 0.3 eV off the gap in the median, and up to 1.4. Here k is in the reciprocal axes of the conventional cell."]}, "run_times": {"this_calculation": ["VASP, PBE single point (16 atoms, 16 k-points, spin-polarised, light settings): 45 s on 32 vCPUs (Intel Xeon).", "The learned potential PET-OMat, finite-difference Hessian to precondition DFT's relaxation, 3 runs (16 atoms): 9 to 14 s each on 4 vCPUs (Intel Xeon), summing to 32 s.", "VASP, PBE relaxation, 3 runs (16 atoms): from 1.9 min (16 k-points, 3 steps) to 7.2 min (36 k-points, 8 steps) on 32 vCPUs (AMD EPYC), summing to 12 min.", "VASP, PBE single point with band energies (16 atoms, 16 k-points, bands at 84 k-points): 4.7 min on 32 vCPUs (AMD EPYC).", "Together these used 9.1 vCPU-hours."]}}